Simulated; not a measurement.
{"formula": "Ba2Ag5Au3", "space_group": "Ibam", "property": "plasma frequency and Fermi velocity", "method": {"name": "r²SCAN", "program": "The DFT code and BoltzTraP2 26.3.1", "known_error": "In our tests on 28 metals, its plasma frequencies missed the measured ones by 13% in the median and were mostly too high, most of all in the magnets Fe and FeSn, at 1.7 and 2.6 times the measured."}, "notes": ["BoltzTraP2 interpolated the bands from 4017 irreducible k-points. The sums over the Fermi surface are at 300 K, without spin–orbit coupling. The plasma frequency is Drude's, unscreened. All electrons are taken to have one mean free path λ, which isn't calculated. Correlations that make electrons heavier are left out."], "structure": {"cell": {"a": 11.384, "b": 13.556, "c": 6.349}, "sites": [["Ba", "8j", 0.2261, 0.3742, 0], ["Ag", "4a", 0, 0, 0.25], ["Ag", "8g", 0, 0.2091, 0.25], ["Ag", "8j", 0.0991, 0.6459, 0], ["Au", "4b", 0.5, 0, 0.25], ["Au", "8j", 0.1643, 0.1099, 0]], "relaxed_in": "r²SCAN", "starting_structure": "a calculated one from the Alexandria database"}, "values": {"plasma_frequency_eV": 3.21, "rms_fermi_velocity_1e5_m_per_s": 6.3, "resistivity_times_mean_free_path_1e-16_ohm_m2": 32.2, "lowest_plasma_frequency_eV": 2.79, "highest_plasma_frequency_eV": 3.41, "resistivity_times_mean_free_path_along_best_axis_1e-16_ohm_m2": 28.6, "resistivity_times_mean_free_path_along_worst_axis_1e-16_ohm_m2": 39.7}, "ground_state": {"method": "r²SCAN", "program": "dft", "energy_above_hull_meV_per_atom": 59, "magnetic_order": "none"}, "notes_on_the_results": {"notes": ["The plasma frequency is 3.41 eV along c, 3.40 along b and 2.79 along a, with a root mean square of 3.21. On their own k-mesh, these sums have 0.24 states per eV and atom at the Fermi level.", "The resistivity times λ is 28.6 × 10⁻¹⁶ Ω m² along c, 30.3 along b and 39.7 along a, with a harmonic mean of 32.2."]}, "run_times": {"this_property": ["r²SCAN single point with band energies, 21 runs (20 atoms, 96 k-points): from 27 s (bands at 78 k-points) to 4.5 min (bands at 280 k-points) on 16 vCPUs, summing to 26 min.", "BoltzTraP2, band interpolation and Boltzmann transport, 5 runs (20 atoms, 7 bands): from 3 s (37 irreducible k-points) to 10 s (1,408 irreducible k-points) on 4 vCPUs (AMD EPYC), summing to 28 s.", "BoltzTraP2, band interpolation and Boltzmann transport (20 atoms, 7 bands, 4,017 irreducible k-points): 56 s on 32 vCPUs (Intel Xeon).", "Together these used 7.4 vCPU-hours."]}}